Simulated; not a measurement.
{"formula": "MgCrO4", "space_group": "Cmcm", "property": "point defect", "of": {"defect": "Li on Mg's site"}, "method": {"name": "HSE06 supercell at one k-point, with the atoms held where r²SCAN left them after a search in PBEsol, and corrected for its size", "program": "VASP 6.6.1, with our DFT code for the band gap and the permittivities, and pydefect 0.10.1 for the correction", "known_error": "Only two deep acceptors' levels were checked, which were 0.06 and 0.13 eV deeper than measured; it binds localised holes less deeply than our study in r²SCAN, by up to 2 eV in the widest gaps."}, "notes": ["Charges from +1 to −1 were calculated, in a supercell of 96 atoms whose images lie 11.0 Å apart. There, at one mean-value k-point, away from Γ, VASP relaxed eight defect structures with PBEsol, and then, with r²SCAN, the best at each charge that the defect held. A relaxation stops, often at its first step in the second functional, once it is predicted to gain under 4 meV more in the first or 8 meV in the second, and that gain is counted. One that runs out of steps may have up to 50 meV left. The size correction (after Kumagai and Oba) uses a static permittivity of 5.9 to 9.6 by axis.", "This Li has no valence electron left to give once the defect's charge is −1, so at +1 the further holes are on the host's atoms, some of which may have formed a new bond. Only the nearest neighbours are listed, so longer bonds may be left out.", "In such a compound of Cr, HSE06's gap may be too wide as well as too narrow, and the levels' depths err with it.", "The remaining notes are on the crystal's structure and ground state.", "In a chromate or an alkali metal's vanadate, the gap in r²SCAN can be too wide, as four were by 15 to 23% in our tests."], "caution": "Some of these results are doubtful; see the notes after them.", "structure": {"cell": {"a": 5.485, "b": 8.314, "c": 6.345}, "sites": [["Mg", "4a", 0, 0, 0], ["Cr", "4c", 0, 0.3587, 0.25], ["O", "8f", 0, 0.2467, 0.0438], ["O", "8g", 0.2479, 0.973, 0.25]], "relaxed_in": "r²SCAN", "starting_structure": "a calculated one from the Materials Project"}, "values": {"host_band_gap_eV": 3.78, "stable_charges": null, "transition_levels": [{"charges": "+1/0", "above_valence_band_eV": null, "below_conduction_band_eV": null}, {"charges": "0/-1", "above_valence_band_eV": null, "below_conduction_band_eV": null}]}, "ground_state": {"method": "r²SCAN", "program": "our DFT code", "energy_above_hull_meV_per_atom": 0, "magnetic_order": "none"}, "notes_on_the_results": {"notes": ["VASP then ran HSE06 on three of the defect's structures and on the perfect cell, with the atoms held. Those are the states that were stable in r²SCAN or might become so, and the hybrid hasn't tested any other charge. The valence-band top is the perfect cell's highest level, moved by r²SCAN's step from its k-point to the true top, and the gap of 3.8 eV is HSE06's by our DFT code.", "As the Fermi level rises through the gap, the defect's charge seems to go from +1 to 0, then −1. (+1/0) isn't settled: at a charge of 0, the study in r²SCAN, with self-interaction taken out, traps its hole, and the hybrid binds it less than that study does, and by under 0.6 eV if at all, on a structure from that study. The charge of +1 may not be stable at all, since the state at a charge of 0 may lie lower. (0/−1) isn't settled: at a charge of 0, the study in r²SCAN, with self-interaction taken out, traps its hole, and the hybrid binds it less than that study does, and by under 0.6 eV if at all, on a structure from that study. Whatever that state's energy, the charges +1 and −1 cross 0.52 eV above the valence-band top and 3.27 eV below the conduction-band bottom, so the acceptor level is at least that deep.", "Counting from the valence-band top, the study from r²SCAN's energies, in the same gap, has (0/−1) at 0.93 eV. That study's energy at a charge of 0 isn't plain r²SCAN's, whose self-interaction tends to spread a carrier. The trapped hole's energy is taken from its orbital, as calculated in the same structure without that carrier.", "At a charge of −1, it has 6 O at 2.08 to 2.17 Å, where Mg had 6 O at 2.07 to 2.10 Å. At a charge of +1, it has 5 O at 1.92 to 2.31 Å, where Mg had 6 O at 2.07 to 2.10 Å (of which 1 O is now 2.45 Å away), and lies 0.5 Å off the site, and one O atom has moved 1.1 Å off its site.", "At a charge of +1, HSE06 leaves a force of 1.6 eV/Å, net of any in the perfect cell, on an atom, so that state might gain up to some tenths of an eV by relaxing. With self-interaction taken out, the study in r²SCAN traps a hole 0.93 eV from the valence-band top, at a charge of 0. Methods can differ by half an eV or more on such a carrier, even on one structure.", "These further numbers aren't settled. A state at a charge of 0 isn't counted, since a carrier is bound less than in r²SCAN with its self-interaction taken out. If it is counted, then by HSE06's own states, at +1, 0 and −1, (+1/0) lies 0.47 eV above the valence-band top, and (0/−1) lies 0.57 eV above the valence-band top.", "No starting structure put a second hole into the first one's distortion, so a state with two may lie lower than any here, which would deepen its level or add one."]}, "run_times": {"this_property": ["Our DFT code, r²SCAN single point (12 atoms, 60 k-points): 5 s on 4 vCPUs (AMD EPYC).", "Our DFT code, HSE06 single point with band energies (12 atoms, 84 k-points, bands at 1 k-point): 33 s on 16 vCPUs (AMD EPYC).", "Our DFT code, r²SCAN single point with band energies (12 atoms, 180 k-points, bands at 4 k-points): 7 s on 4 vCPUs (AMD EPYC).", "Our DFT code, r²SCAN DFPT Γ-point phonons, permittivity and Born charges with their ground state (12 atoms, 128 k-points, further k-points of its own for the field's response): 27 s on 16 vCPUs (AMD EPYC).", "pydefect, finite-size charge corrections, 16 runs: 2 to 3 s each on 4 vCPUs, summing to 37 s.", "Its runs, timed or not, include those on the perfect crystal, and the semilocal search for the defect's structures."]}}